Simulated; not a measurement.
{"material": "amorphous Bi₆₈Ga₂₂Pb₁₀ oxide", "nominal_atomic_percent": {"Bi": 27.76, "Ga": 8.98, "O": 59.18, "Pb": 4.08}, "how_its_cells_were_made": "The learned potential PET-MAD-S 1.6 cooled 6 melts of about 100 atoms (starting temperature 3700 to 4100 K) at 82 to 90 K/ps, with its pressure corrected to DFT's, to 45% of their starting temperature, and then to 300 K in a few ps. VASP, in r²SCAN+rVV10 without spin, then relaxed each glass's atoms and volume at 0 K. Springs kept the hot anions from pairing. So fast a quench leaves more disorder than a real glass has, and the composition may really crystallise or unmix.", "cell": "Number 1 of 6. One cell's values scatter about the glass's.", "atoms_in_the_cell": {"Bi": 27, "Ga": 9, "O": 58, "Pb": 4}, "structure": {"method": "A learned potential's quench, last relaxed in r²SCAN+rVV10 by our DFT code.", "cubic_cell_side_angstrom": 11.952, "positions_angstrom": {"Bi": [[9.57, 6.76, 0.41], [5.48, 7.44, 1.41], [5.16, 8.36, 7.4], [1.98, 0.87, 10.82], [11.36, 5.69, 5.29], [4.02, 0.03, 5.67], [11.51, 9.5, 11.27], [3.08, 3.73, 0.65], [2.87, 6.9, 4.55], [8.99, 8.83, 6.59], [1.37, 9.08, 6.5], [10.04, 6.12, 8.44], [2.68, 3.51, 5.55], [11.86, 2.37, 8.24], [11.36, 8.72, 3.46], [1.89, 5.64, 8.69], [1.63, 7.05, 1.18], [9.74, 3.32, 11.01], [7.5, 8.68, 10.06], [10.9, 0.16, 5.49], [7.83, 0.07, 3.69], [7.27, 11.81, 7.22], [8.29, 6.94, 3.72], [3.24, 9.4, 9.9], [10.49, 3.19, 2.92], [3.04, 10.63, 1.39], [4.55, 3.32, 9.58]], "Ga": [[9.33, 3.22, 6.1], [8.57, 9.91, 1.05], [4.54, 1.43, 2.8], [6.39, 2.63, 5.07], [5.27, 9.35, 3.93], [5.12, 4.82, 3.34], [9.41, 0.47, 9.77], [0.05, 10.88, 8.6], [7.01, 5.55, 10.25]], "O": [[7.69, 11.38, 1.76], [4.49, 9.33, 2.28], [9.84, 2.01, 8.77], [1.23, 4.9, 4.62], [5.64, 11.01, 4.66], [0.02, 1.58, 10.51], [7.89, 2.07, 6.02], [2.67, 3.89, 10.3], [11.04, 2.54, 6.19], [9.38, 3.82, 1.25], [6.29, 5.38, 1.9], [2.09, 1.96, 0.82], [4.3, 3.26, 2.59], [0.13, 7.78, 5.35], [10.14, 5.56, 10.4], [9.44, 1.44, 3.28], [4.86, 3.01, 11.68], [4.67, 0.22, 1.48], [9.15, 1.19, 11.44], [9.17, 11.17, 6.49], [7.79, 6.45, 8.81], [7.89, 7.02, 5.92], [4.02, 6.35, 2.71], [6.98, 9.59, 7.04], [1.57, 8.1, 2.96], [3.95, 10.8, 11.32], [11.85, 9.15, 7.96], [4.89, 1.98, 5.96], [10.76, 6.55, 3.44], [0.02, 0.26, 7.33], [3.24, 0.73, 3.9], [7.35, 6.94, 11.44], [0.97, 11.39, 0.1], [9.54, 4.21, 4.5], [8.88, 8.29, 1.87], [6.45, 8.05, 3.28], [11.93, 4.86, 8.14], [4.02, 10.01, 7.82], [4.01, 4.97, 4.96], [6.34, 1.58, 3.49], [1.71, 11.02, 9.35], [7.8, 11.72, 9.19], [5.3, 5.23, 9.66], [9.64, 8.4, 11.02], [2.56, 8.61, 0.23], [7.1, 9.73, 11.86], [9.18, 8.85, 4.51], [10.32, 10.53, 0.75], [2.84, 4.17, 7.55], [10.57, 10.99, 9.75], [9.01, 4.52, 7.37], [2.31, 7.14, 7.16], [4.26, 8.54, 5.22], [6.53, 4.33, 4.49], [11.64, 7.75, 0.78], [5.35, 8.52, 9.66], [7.68, 3.93, 10.88], [0.03, 10.37, 5.03]], "Pb": [[6.86, 5.33, 6.94], [6.18, 11.88, 11.78], [11.14, 0.71, 0.77], [6.93, 3.33, 1.11]]}}, "density": {"method": "The volume that VASP's r²SCAN+rVV10 gave after the learned potential's quench.", "known_error": "It was 4% from the measured density (root mean square) in 45 oxide glasses and dense films.", "g_per_cm3": 7.81}, "thermal_conductivity": {"method": "Calculated by the harmonic theory of Allen and Feldman, in r²SCAN+rVV10 without spin, by our plane-wave PAW DFT code. That relaxed the cell's atoms again at its volume, to 0.003 eV/Å, and found its force constants by perturbation theory, at 500 eV and Γ. They were interpolated to 4×4×4 wavevectors, with the long-ranged forces of the Born charges. A mode's diffusivity sums its couplings to the others by the heat flux, and we gave that sum's delta function a Gaussian's standard deviation of 0.75 meV, which is four spacings of the lower half of the modes. The modes have Bose–Einstein statistics, and the structure is frozen at every temperature. Anharmonicity, the long free paths of sound waves, any electrons' heat and a film's interfaces are left out.", "known_error": "It usually reads low, and it failed its check on films. For about 55 bulk oxide glasses at room temperature, it gave a median 0.8 of the measured value, and 0.65 to 1.1 for eight in ten. About a quarter of those were measured as diffusivities, which we multiplied by our own heat capacities. For 19 oxide and nitride films the median was 0.8 too, but that range was 0.5 to 1.6, and it predicted the changes between one laboratory's films no better than assuming none. In–Zn and In–Ga–Zn oxides read 0.45 to 0.75, and no oxide of Hf or Zr could be checked. Other temperatures are nearly unchecked, and the cold values can be much lower still, as Si₃N₄'s was at 100 K.", "cautions": ["Some of these results are doubtful; see the notes after them."], "at_300_k_w_per_m_k": 0.46, "along_x_y_and_z_at_300_k_w_per_m_k": [0.438, 0.475, 0.466], "by_temperature_w_per_m_k": {"100 K": 0.275, "150 K": 0.348, "200 K": 0.4, "250 K": 0.435, "300 K": 0.46, "400 K": 0.489, "500 K": 0.505, "600 K": 0.514}, "notes_on_the_results": {"cautions": ["In this cell, some interpolated modes away from Γ are imaginary, and are left out."]}}, "dielectric_response": {"method": "Perturbation theory in r²SCAN+rVV10 by our DFT code, on a shifted 2×2×2 mesh, with the ions' part from the harmonic modes at Γ. One soft mode can dominate that part in a cell.", "known_error": "These weren't themselves checked against measurements. In 356 oxide cells both constants were a median 2% above those of a method in VASP, whose static constant erred by about 25% against measured oxides. That one was 1.6 to 1.8 times too high for five of nine films with much La or Zr, and only 0.4 to 0.6 of the four highest measured constants, those of Nb₂O₅, SrTa₂O₆, LaLuO₃ and a bismuth borate.", "electronic_dielectric_constant": 4.85, "static_dielectric_constant": 23.8, "mean_born_charges_e": {"Bi": 3.79, "Ga": 2.97, "O": -2.44, "Pb": 3.03}}, "run_times": ["r²SCAN+rVV10 relaxation, perturbation theory with a field and Allen–Feldman sums in our DFT code (98 atoms): 869 s on 16 vCPUs (AMD EPYC)."]}